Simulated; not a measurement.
{"formula": "KPt2S3", "space_group": "R-3m", "property": "Seebeck coefficient against doping and temperature", "of": {"carriers": "electrons"}, "method": {"name": "Boltzmann equation at a constant relaxation time, on r²SCAN's bands with spin–orbit coupling", "program": "The DFT code and BoltzTraP2 26.3.1", "known_error": "In our only tests with gaps over 1 eV in r²SCAN, on three oxides and TiCoSb, whose gaps reach 2.2 eV, it fell short of all 14 measured coefficients, typically by a third."}, "notes": ["BoltzTraP2 interpolated the bands from 111 k-points that symmetry leaves distinct, and misses further points near the edges by about 4 meV.", "Each mass is that of one parabolic band with as many electrons and the same conductivity or Seebeck coefficient. Those are of the electrons alone, and count the undoped crystal's own among them.", "The values without an axis are for grains of all orientations side by side.", "While one sign of carrier conducts, the coefficient depends on how the relaxation time changes with energy, and not on its length. The second set of values has scattering in proportion to the density of states, which in doped crystals missed measurements by more, nearly always falling short, and sometimes had the wrong sign.", "The highest power factor is sought among the dopings of 10¹⁷ to 10²¹ per cm³ that give the coefficient the carriers' own sign, and leave the Fermi level within 0.5 eV of the gap.", "Doping only moves the Fermi level in the static crystal's bands, which is crude at 10²¹ per cm³. Phonon drag and polarons are left out, and whether the crystal can be so doped or so heated isn't calculated.", "The remaining notes are on the crystal's structure and ground state.", "The gap in r²SCAN is typically 20 to 30% too narrow, by our tests."], "structure": {"cell": {"a": 7.087, "c": 19.208}, "sites": [["K", "6c", 0, 0, 0.194], ["Pt", "3a", 0, 0, 0], ["Pt", "9e", 0.5, 0, 0], ["S", "18h", 0.1704, 0.8296, 0.0613]], "relaxed_in": "r²SCAN", "starting_structure": "a measured one from the Crystallography Open Database"}, "values": {"net_doping_per_cm3": [1e+18, 1e+19, 1e+20, 1e+21], "seebeck_coefficient_microvolt_per_K": {"300 K": [-527, -331, -151, -42], "600 K": [-621, -423, -232, -76], "900 K": [-667, -475, -280, -105]}, "seebeck_coefficient_with_scattering_by_density_of_states_microvolt_per_K": {"300 K": [-471, -276, -104, -6], "600 K": [-560, -363, -173, -31], "900 K": [-611, -415, -221, -60]}, "seebeck_coefficient_by_axis_microvolt_per_K": {"a": {"300 K": [-528, -332, -152, -43], "600 K": [-623, -425, -234, -79], "900 K": [-671, -478, -283, -110]}, "c": {"300 K": [-522, -326, -145, -33], "600 K": [-610, -412, -220, -55], "900 K": [-645, -456, -260, -74]}}, "conductivity_over_relaxation_time_1e18_per_ohm_m_s": {"300 K": [0.052, 0.51, 5.0, 37], "600 K": [0.046, 0.46, 4.4, 34], "900 K": [0.041, 0.4, 3.9, 31]}, "conductivity_over_relaxation_time_by_axis_1e18_per_ohm_m_s": {"a": {"300 K": [0.065, 0.64, 6.2, 48], "600 K": [0.058, 0.58, 5.6, 44], "900 K": [0.052, 0.51, 5.0, 40]}, "c": {"300 K": [0.026, 0.26, 2.4, 16], "600 K": [0.022, 0.21, 2.1, 14], "900 K": [0.018, 0.17, 1.7, 11]}}, "undoped_seebeck_coefficient_microvolt_per_K": {"900 K": -602}, "undoped_seebeck_coefficient_with_scattering_by_density_of_states_microvolt_per_K": {"900 K": -737}, "undoped_seebeck_coefficient_by_axis_microvolt_per_K": {"a": {"900 K": -629}, "c": {"900 K": -458}}, "undoped_conductivity_over_relaxation_time_1e18_per_ohm_m_s": {"900 K": 0.006}, "undoped_conductivity_over_relaxation_time_by_axis_1e18_per_ohm_m_s": {"a": {"900 K": 0.0076}, "c": {"900 K": 0.0029}}, "undoped_carriers_of_each_sign_per_cm3": {"900 K": 1.3e+17}, "fermi_level_above_the_conduction_band_bottom_eV": {"300 K": [-0.09, -0.03, 0.05, 0.23], "600 K": [-0.25, -0.13, 0.01, 0.21], "900 K": [-0.42, -0.24, -0.06, 0.19]}, "conductivity_mass_in_electron_masses": {"300 K": [0.55, 0.55, 0.57, 0.75], "600 K": [0.61, 0.62, 0.63, 0.83], "900 K": [0.71, 0.71, 0.73, 0.92]}, "seebeck_mass_in_electron_masses": {"300 K": [1.3, 1.3, 1.3, 1.4], "600 K": [1.3, 1.3, 1.4, 1.3], "900 K": [1.3, 1.3, 1.3, 1.3]}, "highest_power_factor_over_relaxation_time_1e10_W_per_m_K2_s": {"300 K": 11, "600 K": 28, "900 K": 41}, "doping_at_that_power_factor_per_cm3": {"300 K": 1e+20, "600 K": 3e+20, "900 K": 4e+20}, "seebeck_coefficient_at_that_power_factor_microvolt_per_K": {"300 K": -136, "600 K": -152, "900 K": -168}, "gap_of_these_bands_eV": 1.32}, "ground_state": {"method": "r²SCAN", "program": "dft", "energy_above_hull_meV_per_atom": 0, "magnetic_order": "none"}, "notes_on_the_results": {"notes": ["The bands have a gap of 1.32 eV, against a gap of 1.42 eV without spin–orbit coupling.", "Within 0.3 eV of their bottom, the conduction bands have minima at the zone-boundary point k = (0, 0.5, 1) (3 valleys). Here k is in the reciprocal axes of the conventional cell. Valleys with a barrier of under 15 meV between them count as one.", "The undoped values hang on the gap, and the coefficient above all on the assumption that electrons and holes have the same relaxation time. At 300 and 600 K the gap is too wide for the sums to give them."]}, "run_times": {"this_property": ["r²SCAN+SOC single point with band energies, 3 runs (12 atoms, 50 k-points): from 12 s (bands at 24 k-points) to 18 s (bands at 82 k-points) on 16 vCPUs (AMD EPYC), summing to 44 s.", "BoltzTraP2, band interpolation and Boltzmann transport (12 atoms, 13 bands, 111 irreducible k-points): 5 s on 4 vCPUs (AMD EPYC).", "BoltzTraP2, band interpolation and search for valleys (12 atoms, 13 bands, 111 irreducible k-points): 4 s on 4 vCPUs (AMD EPYC).", "Together these used 12 vCPU-minutes."]}}